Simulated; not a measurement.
{"formula": "Cs2NaLi2I5", "space_group": "C2/m", "property": "effective masses", "method": {"name": "r²SCAN+rVV10 without spin–orbit coupling or phonons, as the bare bands' conductivity masses, averaged over each edge's carriers at 300 K", "program": "The DFT code and BoltzTraP2 26.3.1", "known_error": "In our tests against HSE06 with spin–orbit coupling, r²SCAN's mean masses were 8% off for the electrons of 12 semiconductors and 13% off for the holes of nine, which were mostly too light."}, "notes": ["A carrier's mass is the harmonic mean over directions.", "The distance to the next band is the least at one k-point, among the states within 0.1 eV of the edge.", "Spin–orbit coupling on its heavy atoms can change the masses markedly.", "The remaining notes are on the crystal's structure and ground state.", "The gap of a halide in r²SCAN+rVV10 is typically 25 to 35% too narrow, by our tests.", "With spin–orbit coupling a gap in r²SCAN+rVV10 is usually too narrow, so it needn't be nearer the real one than the gap without."], "values": {"electron_mass_mₑ": 0.34, "electron_masses_by_direction_mₑ": {"along b": 0.32, "along a": 0.34, "normal to the ab plane": 0.37}, "electron_density_of_states_mass_mₑ": 0.34, "effective_density_of_conduction_states_at_300_K_per_cm3": 5.1e+18, "conduction_bottom_at": "Γ", "distance_to_the_next_conduction_band_eV": 0.6, "hole_mass_mₑ": 1.5, "hole_masses_by_direction_mₑ": {"at 8° from c": 0.67, "along b": 3.6, "at 8° from the normal to the bc plane": 3.7}, "hole_density_of_states_mass_mₑ": 1.8, "effective_density_of_valence_states_at_300_K_per_cm3": 6e+19, "valence_top_at": "Γ", "distance_to_the_next_valence_band_eV": 0.08}, "structure": {"cell": {"a": 16.602, "b": 4.737, "c": 11.039, "beta": 116.12}, "sites": [["Cs", "4i", 0.185, 0, 0.7231], ["Na", "2a", 0, 0, 0], ["Li", "4i", 0.4487, 0, 0.7031], ["I", "2d", 0, 0.5, 0.5], ["I", "4i", 0.1438, 0, 0.3174], ["I", "4i", 0.3929, 0, 0.0653]], "relaxed_in": "r²SCAN+rVV10", "starting_structure": "a calculated one, made by putting other elements into a structure from the Materials Project or the Crystallography Open Database and relaxing it with the learned potential PET-OMat"}, "ground_state": {"method": "r²SCAN+rVV10", "program": "dft", "energy_above_hull_meV_per_atom": 0, "magnetic_order": "none"}, "run_times": {"this_property": ["r²SCAN+rVV10 single point with band energies, 6 runs (10 atoms, 30 k-points): from 8 s (bands at 43 k-points) to 16 s (bands at 320 k-points) on 16 vCPUs (AMD EPYC), summing to 71 s.", "BoltzTraP2, band interpolation and Boltzmann transport (10 atoms, 8 bands, 554 irreducible k-points): 21 s on 4 vCPUs (AMD EPYC).", "Together these used 20 vCPU-minutes."]}}